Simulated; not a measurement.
{"formula": "Sr2Pt3CuGa4", "space_group": "P-4m2", "property": "plasma frequency and Fermi velocity", "method": {"name": "r²SCAN", "program": "The DFT code and BoltzTraP2 26.3.1", "known_error": "In our tests on 28 metals, its plasma frequencies missed the measured ones by 13% in the median and were mostly too high, most of all in the magnets Fe and FeSn, at 1.7 and 2.6 times the measured."}, "notes": ["BoltzTraP2 interpolated the bands from 270 irreducible k-points. The sums over the Fermi surface are at 300 K, without spin–orbit coupling. The plasma frequency is Drude's, unscreened. All electrons are taken to have one mean free path λ, which isn't calculated. Correlations that make electrons heavier are left out."], "values": {"plasma_frequency_eV": 4.72, "rms_fermi_velocity_1e5_m_per_s": 6.16, "resistivity_times_mean_free_path_1e-16_ohm_m2": 13.9, "lowest_plasma_frequency_eV": 3.38, "highest_plasma_frequency_eV": 5.26, "resistivity_times_mean_free_path_along_best_axis_1e-16_ohm_m2": 11.0, "resistivity_times_mean_free_path_along_worst_axis_1e-16_ohm_m2": 30.0}, "structure": {"cell": {"a": 4.393, "c": 10.156}, "sites": [["Sr", "2g", 0, 0.5, 0.2461], ["Pt", "1a", 0, 0, 0], ["Pt", "2g", 0, 0.5, 0.63], ["Cu", "1b", 0.5, 0.5, 0], ["Ga", "1c", 0.5, 0.5, 0.5], ["Ga", "1d", 0, 0, 0.5], ["Ga", "2g", 0, 0.5, 0.8805]], "relaxed_in": "r²SCAN", "starting_structure": "a calculated one from the Alexandria database"}, "ground_state": {"method": "r²SCAN", "program": "dft", "energy_above_hull_meV_per_atom": 3, "magnetic_order": "none"}, "notes_on_the_results": {"notes": ["The plasma frequency is 5.26 eV in the ab plane and 3.38 along c, with a root mean square of 4.72. On their own k-mesh, these sums have 0.44 states per eV and atom at the Fermi level.", "The resistivity times λ is 11.0 × 10⁻¹⁶ Ω m² in the ab plane and 30.0 along c, with a harmonic mean of 13.9."]}, "run_times": {"this_property": ["r²SCAN single point with band energies (10 atoms, 256 k-points, bands at 50 k-points): 39 s on 4 vCPUs (AMD EPYC).", "r²SCAN single point with band energies, 4 runs (10 atoms, 256 k-points): from 17 s (bands at 115 k-points) to 33 s (bands at 320 k-points) on 16 vCPUs (AMD EPYC), summing to 1.7 min.", "BoltzTraP2, band interpolation and Boltzmann transport, 3 runs (10 atoms, 8 bands): from 6 s (115 irreducible k-points) to 8 s (270 irreducible k-points) on 4 vCPUs (AMD EPYC), summing to 22 s.", "Together these used 31 vCPU-minutes."]}}